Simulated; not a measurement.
{"property": "migration barrier of a dopant or an impurity", "host": "Ir", "host_structure": "fcc", "guest": "F", "defect": "interstitial F", "definition": "The highest point of the lowest path that was found on which the guest can travel without end in at least one direction, counted from the defect's lowest form (a form is a relaxed local minimum). As for diffusion in equilibrium, the path needn't pass through that form, though a guest that starts there has to get out of it first. The guest may take a host atom's site while that atom stays beside it (within 3.3 Å for the lowest form, unless the path has a lower one, and about 4.7 Å on the way). It leaves out the energy to form the defect, and any trapping at others.", "method": "Plane-wave PAW DFT in our DFT code, on the host's r²SCAN lattice, with the supercell fixed and all atoms free. Forms were relaxed from many starts and joined by climbing-image elastic bands, in r²SCAN at 420 eV, in 108 sites with 2×2×2 k-points. In all it took 8 relaxations and 6 bands in r²SCAN. r²SCAN's barrier is from single points on the deciding structures, at 520 eV with 4×4×4 k-points. It has no spin polarisation. There is no zero-point, thermal, spin–orbit or added dispersion term.", "known_errors": "r²SCAN missed 13 measured barriers of H, C, N and O in elemental metals by 0.18 eV on average (at worst 0.60 too high). No compound was checked. The search can miss a lower form or path. A second one, with other random starts and twice the effort, moved 3 of 97 barriers by over 0.1 eV. VASP, on the same structures, came within 0.02 eV of 18 r²SCAN barriers of closed-shell defects in hosts with a gap, on average, and 0.11 at worst.", "migration_barrier_eV": {"r2SCAN": 1.58}, "r2SCAN_barrier_is_for_travel": "in all three dimensions", "directions": {"about": "These are r²SCAN's as relaxed, and those by extent count from form A. Directions and planes are in the conventional cell, and stand for their equivalents, which together may span more dimensions than one path does. All but the lowest had a lighter search, and so are upper bounds.", "r2SCAN_barriers_by_extent_of_travel_eV": {"in all three dimensions": 1.73}}, "path": {"about": "Structures and energies here are r²SCAN's as relaxed, before the final single points, and energies count from form A. A letter stands for all of a form's copies by symmetry, and a hop may be taken either way. Up to five of the lowest forms are listed, with those on the path. Other atoms than those named may lie well off their sites.", "forms": {"A": {"r2SCAN_energy_eV": 0.0, "is": "F between the sites. Nearest to the guest are 4 Ir at 2.00 Å."}}, "hops": [{"hop": 1, "between": ["A", "A"], "largest_moves": "F by 1.9 Å", "r2SCAN_energies_along_it_eV": [0.0, 0.56, 1.41, 1.73, 1.5, 1.07, 0.38, 0.0], "is_the_highest": true}], "a_sequence_of_hops_that_repeats": [1], "at_the_highest_saddle": "Nearest to the guest are 2 Ir at 1.96 Å and 2 Ir at 2.21 Å."}, "r2SCAN_as_relaxed_by_sites_in_the_supercell_eV": {"108": 1.73}, "structures": {"about": "The cells are the host's r²SCAN ones. The atoms are those within 4.5 Å of the guest, in Å from it, as r²SCAN relaxed them. The saddle needn't lie beside the lowest form.", "space_group": "Fm-3m (225)", "conventional_cell_ang": [[3.844, 0.0, 0.0], [0.0, 3.844, 0.0], [0.0, 0.0, 3.844]], "supercell_ang": [[0.0, 0.0, 11.533], [11.533, 0.0, 0.0], [0.0, 11.533, 0.0]], "lowest_form": ["F 0.00 0.00 0.00", "Ir 1.16 1.15 -1.15", "Ir -1.15 -1.15 -1.16", "Ir -1.15 1.16 1.16", "Ir 1.16 -1.15 1.16", "Ir -2.88 -0.95 0.95", "Ir -0.95 -2.88 0.95", "Ir -0.95 -0.95 2.88", "Ir -2.88 0.96 -0.95", "Ir 0.96 -2.88 -0.95", "Ir 0.95 -0.95 -2.88", "Ir -0.95 0.95 -2.88", "Ir 2.88 -0.95 -0.95", "Ir -0.95 2.88 -0.95", "Ir 0.96 0.96 2.88", "Ir 2.88 0.95 0.95", "Ir 0.96 2.88 0.95", "Ir -2.94 -2.94 -0.97", "Ir -2.94 -0.97 -2.94", "Ir -0.97 -2.94 -2.94", "Ir -2.94 0.97 2.94", "Ir 0.97 -2.94 2.94", "Ir 2.94 -2.94 0.97", "Ir -2.94 2.94 0.97", "Ir 0.97 2.94 -2.94", "Ir 2.94 0.97 -2.94", "Ir 2.94 -0.97 2.94", "Ir -0.97 2.94 2.94", "Ir 2.94 2.94 -0.97"], "highest_saddle": ["F 0.00 0.00 0.00", "Ir 0.00 -1.89 -0.51", "Ir 0.00 0.51 1.89", "Ir -2.11 0.48 -0.48", "Ir 2.11 0.48 -0.48", "Ir 0.00 0.44 -2.44", "Ir 0.00 2.44 -0.44", "Ir -1.91 -1.51 1.51", "Ir 1.91 -1.51 1.51", "Ir 1.91 -1.52 -2.32", "Ir -1.91 -1.52 -2.32", "Ir 1.91 2.32 1.52", "Ir -1.91 2.32 1.52", "Ir 0.00 -3.47 1.55", "Ir 0.00 -1.55 3.47", "Ir 1.93 2.34 -2.34", "Ir -1.93 2.34 -2.34", "Ir 1.96 -3.50 -0.40", "Ir -1.96 -3.50 -0.40", "Ir 1.96 0.40 3.50", "Ir -1.96 0.40 3.50", "Ir 3.85 -1.53 -0.40", "Ir -3.85 -1.53 -0.40", "Ir 3.85 0.40 1.53", "Ir -3.85 0.40 1.53", "Ir 0.00 -3.52 -2.38", "Ir 0.00 2.38 3.52"]}, "warnings_in_any_run_including_those_set_aside": {"cutoff_below_recommended": "The cutoff of 420 eV is below the recommended 500 eV."}, "run_times": ["a stretch of the search, which is many r²SCAN relaxations and elastic bands, in our DFT code (109 atoms): 6,718 s on 16 vCPUs (AMD EPYC).", "r²SCAN single point, at the higher cutoff and on the finer mesh, in our DFT code, 2 runs (109 atoms): 344 to 350 s each on 16 vCPUs (AMD EPYC)."]}